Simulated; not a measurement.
{"formula": "Sr2PtTiO6", "space_group": "P2_1/c", "property": "spin–orbit splittings at the band edges", "method": {"name": "r²SCAN with spin–orbit coupling", "program": "dft", "known_error": "In our tests on 11 semiconductors with no atom heavier than tellurium, r²SCAN's split-off energies were typically 5% under the measured ones (in Carrier and Wei, arXiv:cond-mat/0403409), while its gaps are usually too narrow, and its spin splittings have had only one test against measurement (Sakano et al., arXiv:1205.3005)."}, "notes": ["The bands, and so the gap, were made self-consistent with spin–orbit coupling, with no atom moved.", "The crystal has an inversion, which with time reversal keeps every level twofold, so no band's spins are split.", "Coordinates of k are in the reciprocal axes of the conventional cell.", "The remaining notes are on the crystal's structure and ground state.", "In our tests on compounds of Rh, Ir, Pd, Pt or Au with oxygen or a halogen, the gap in r²SCAN was typically 30 to 50% narrower than HSE06's, which may itself be too wide.", "With spin–orbit coupling a gap in r²SCAN is usually too narrow, so it needn't be nearer the real one than the gap without."], "structure": {"cell": {"a": 5.576, "b": 5.534, "c": 9.616, "beta": 125.42}, "sites": [["Sr", "4e", 0.2515, 0.0105, 0.7497], ["Pt", "2a", 0, 0, 0], ["Ti", "2d", 0.5, 0, 0.5], ["O", "4e", 0.2074, 0.0019, 0.2536], ["O", "4e", 0.2614, 0.7305, 0.024], ["O", "4e", 0.2941, 0.2365, 0.0241]], "relaxed_in": "r²SCAN", "starting_structure": "a guess, made by putting other elements into another crystal's structure, and relaxing or resizing it with learned potentials"}, "values": {"r²SCAN_gap_without_the_coupling_eV": 1.44, "r²SCAN_gap_with_the_coupling_eV": 1.33, "valence_top_at": "zone-boundary point k = (0.5, 0.5, −0.5)", "conduction_bottom_at": "Γ", "valence_spin_splitting_meV": 0, "valence_spin_splitting_coefficient_α_eV_Å": 0, "conduction_spin_splitting_meV": 0, "conduction_spin_splitting_coefficient_α_eV_Å": 0}, "ground_state": {"method": "r²SCAN", "program": "dft", "energy_above_hull_meV_per_atom": 0, "magnetic_order": "none"}, "notes_on_the_results": {"notes": ["Without the coupling, the conduction edge at Γ has three levels within 72 meV. With it, the second pair of levels there lies 55 meV higher than the first, and the third 95 meV higher. The closest fit to one threefold level has a split-off energy of 48 meV, with the reverse of the coupling's sign in p orbitals. That doesn't count as a value, since unrelated levels can fit so small an energy by chance.", "Without the coupling, the valence edge isn't a threefold level that lies clear of the other bands, so it gets no split-off energy."]}, "run_times": {"this_property": ["r²SCAN+SOC single point with band energies (20 atoms, 36 k-points, with a search for the band edges over many further k-points): 14 s on 16 vCPUs (AMD EPYC)."]}}